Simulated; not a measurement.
{"formula": "TbGaTeO6", "space_group": "P312", "property": "band gap", "method": {"name": "HSE06, without phonons or spin–orbit coupling, but for the values that name the coupling", "program": "our DFT code", "known_error": "In our tests on crystals other than halides to which it gave 4 to 6 eV, HSE06 missed 14 measured band gaps by 0.4 eV on average, nearly always too narrow, and 28 edges of absorption by as much, either way."}, "notes": ["HSE06's band edges were sought on its k-mesh, at points where the ground state's bands lie at or near their edges, and where its own levels pointed to a narrower gap. So a place that symmetry doesn't fix is usually taken from those bands, and is only rough.", "Real 4f levels can lie within the gap, and absorb light below it.", "Coordinates of k are in the reciprocal axes of the conventional cell.", "The remaining notes are on the crystal's structure and ground state.", "Tb is calculated as trivalent, with its 4f electrons held in the core, so their moment and levels are left out. Its PAW file is pslibrary's, regenerated with an added f projector that was set by agreement with VASP.", "The ground state's values with spin–orbit coupling are our DFT code's without it, plus the changes that VASP finds in r²SCAN, since our DFT code can't add it with our PAW files that hold 4f electrons in the core."], "structure": {"cell": {"a": 5.104, "c": 4.92}, "sites": [["Tb", "1a", 0, 0, 0], ["Ga", "1d", "1/3", "2/3", 0.5], ["Te", "1f", "2/3", "1/3", 0.5], ["O", "6l", 0.3673, 0.0084, 0.7185]], "relaxed_in": "r²SCAN", "starting_structure": "a calculated one from the Alexandria database"}, "values": {"band_gap_eV": 5.19, "gap_type": "indirect", "valence_top_at": "near k = (0.29, 0, 0)", "conduction_bottom_at": "Γ", "least_direct_gap_eV": 5.41, "least_direct_gap_at": "Γ", "band_gap_with_spin_orbit_eV": 5.18, "least_direct_gap_with_spin_orbit_eV": 5.39}, "ground_state": {"method": "r²SCAN", "program": "our DFT code", "energy_above_hull_meV_per_atom": 0, "band_gap_eV": 4.04, "band_gap_with_spin_orbit_eV": 4.04, "magnetic_order_without_4f_moments": "none"}, "notes_on_the_results": {"notes": ["The gap with spin–orbit coupling is HSE06's, less the 0.01 eV that the coupling takes from the gap in VASP's r²SCAN on this structure. That is only an estimate. The least direct gap with it is estimated in the same way. The coupling can't be added in our DFT code, since our PAW files with 4f electrons in the core are only scalar-relativistic.", "The remaining notes are on the crystal's structure and ground state.", "Tb's filled 4f level can really lie above the anions' bands, and narrow the gap greatly. Tb₂O₃'s measured optical gap is 3.8 eV (quoted by Gillen et al., arXiv:1208.0503), while in our test HSE06 gave 5.1 with Tb's 4f shell frozen."]}, "run_times": {"this_property": ["Our DFT code, HSE06 single point with band energies (9 atoms, 4×4×4 k-mesh, bands at 2 k-points): 27 s on 16 vCPUs (Intel Xeon)."]}}